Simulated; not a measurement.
{"formula": "SrWO4", "space_group": "I4_1/a", "property": "quasiparticle band gap", "method": {"name": "G₀W₀ from r²SCAN, without phonons or spin–orbit coupling, but for the values that name the coupling", "program": "dft", "known_error": "In our tests on 47 oxides of early transition metals, G₀W₀ from r²SCAN was nearly always too wide: by 0.3 eV on average against ten band gaps, and by 1.2 against 37 edges of absorption. With Ti, V or Cr that is probably partly because our basis is incomplete."}, "notes": ["For the gap with spin–orbit coupling, each band edge is moved as the coupling moves it in r²SCAN.", "Excitons absorb light below this gap: by some tens of meV in a covalent semiconductor, by up to several tenths of an eV in an oxide, and by 1 to 4 eV where molecular ions or separate groups, such as NO₂⁻ or VO₄³⁻, hold them.", "The DFT code gives the quasiparticle levels, and our own scripts extrapolate them in plane waves and k-points and interpolate them onto a denser mesh of k-points."], "caution": "Some of these results are doubtful; see the notes after them.", "values": {"band_gap_eV": 7.08, "gap_type": "direct, or nearly so", "valence_top_at": "Γ", "conduction_bottom_at": "Γ", "least_direct_gap_eV": 7.08, "numerical_error_eV": 0.06, "quasiparticle_weight_at_valence_top": 0.77, "quasiparticle_weight_at_conduction_bottom": 0.82, "gap_between_the_same_states_in_r²SCAN_eV": 4.97, "gap_between_the_same_states_with_bare_exchange_eV": 15.2, "band_gap_with_spin_orbit_eV": 7.03, "least_direct_gap_with_spin_orbit_eV": 7.03}, "structure": {"origin_choice": 2, "cell": {"a": 5.431, "c": 11.936}, "sites": [["Sr", "4a", 0, 0.25, 0.125], ["W", "4b", 0, 0.25, 0.625], ["O", "16f", 0.1411, 0.015, 0.7076]], "relaxed_in": "r²SCAN", "starting_structure": "a calculated one from the Materials Project"}, "ground_state": {"method": "r²SCAN", "program": "dft", "energy_above_hull_meV_per_atom": 0, "band_gap_eV": 4.97, "band_gap_with_spin_orbit_eV": 4.92, "magnetic_order": "none"}, "notes_on_the_results": {"notes": ["Other k-points, in another valley or along a flat band, lie so near an edge in energy that whether the gap is direct is too close to tell.", "On 32 k-points, with the screening and the empty bands cut off at 100 eV, G₀W₀'s gap is an unconverged 6.94 eV. Extrapolating the mesh, from 16 and 32 points, changes that by 0.00 eV. Extrapolating the basis, by runs with harder PAW files and cutoffs of up to 260 eV on a coarser mesh, and by a remainder that is fitted to higher cutoffs in small cells, changes it by +0.14 eV. The numerical error is about ±0.06 eV, mostly from the basis."]}, "run_times": {"this_property": ["G₀W₀@r²SCAN quasiparticle energies with their ground state, 5 runs (12 atoms): from 24 s (4 k-points, 448 bands, 100 eV screening cutoff) to 3.3 min (32 k-points, 448 bands, 100 eV screening cutoff) on 4 vCPUs (AMD EPYC), summing to 7.9 min.", "G₀W₀@r²SCAN quasiparticle energies with their ground state (12 atoms, 4 k-points, 1,738 bands, 260 eV screening cutoff): 7.8 min on 16 vCPUs (AMD EPYC).", "r²SCAN single point with band energies (12 atoms, 75 k-points, bands at 5 k-points): 4 s on 4 vCPUs (AMD EPYC).", "r²SCAN+SOC single point with band energies (12 atoms, 75 k-points, with a search for the band edges): 79 s on 16 vCPUs (AMD EPYC).", "Together these used 2.9 vCPU-hours."]}}